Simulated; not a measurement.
{"formula": "SrNb2O6", "space_group": "Pbam", "property": "band gap", "method": {"name": "HSE06, without phonons or spin–orbit coupling, but for the values that name the coupling", "program": "dft"}, "notes": ["Coordinates of k are in the reciprocal axes of the conventional cell."], "structure": {"cell": {"a": 5.862, "b": 10.669, "c": 3.847}, "sites": [["Sr", "2a", 0, 0, 0], ["Nb", "4h", 0.0452, 0.3519, 0.5], ["O", "4g", 0.1023, 0.3606, 0], ["O", "4h", 0.1031, 0.8024, 0.5], ["O", "4h", 0.2102, 0.54, 0.5]], "relaxed_in": "r²SCAN", "starting_structure": "a guess, made by putting other elements into another crystal's structure, and relaxing or resizing it with learned potentials"}, "values": {"band_gap_eV": 4.12, "gap_type": "indirect", "valence_top_at": "zone-boundary point k = (0, 0, 0.5)", "conduction_bottom_at": "Γ", "least_direct_gap_eV": 4.58, "least_direct_gap_at": "Γ", "band_gap_with_spin_orbit_eV": 4.12}, "measured": ["Measured on SrNb2O6 (P21/c): band gap 4.18 eV (powder, UV-vis diffuse reflectance absorption edge)."], "ground_state": {"method": "r²SCAN", "program": "dft", "energy_above_hull_meV_per_atom": 22, "band_gap_eV": 3.12, "magnetic_order": "none"}, "notes_on_the_results": {"notes": ["Spin–orbit coupling doesn't change the gap in r²SCAN on this structure, and so is taken not to change HSE06's.", "The remaining notes are on the crystal's structure and ground state.", "The crystal lies 22 meV per atom above another structure of this formula, a measured one (COD 1530911) in space group P2_1/c."], "on_the_method": {"known_error": "In our tests on 35 oxides of early transition metals to which it gave over 4 eV, HSE06's gap was always wider than the measured one, mostly an edge of absorption, by 1.0 eV on average."}}, "run_times": {"this_property": ["HSE06 single point with band energies (18 atoms, 30 k-points, bands at 6 k-points): 28 s on 16 vCPUs (AMD EPYC).", "r²SCAN+SOC single point with band energies (18 atoms, 40 k-points, with a search for the band edges over many further k-points): 13 s on 16 vCPUs (AMD EPYC).", "Together these used 11 vCPU-minutes.", "Of these, the runs added for a study of the band edges with spin–orbit coupling (methods run: r²SCAN+SOC) used 3.5 vCPU-minutes.", "A calculation may also rest on runs that weren't added for it."]}}